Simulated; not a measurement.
{"formula": "SrFeIO6", "space_group": "P312", "property": "band gap", "method": {"name": "HSE06, without phonons or spin–orbit coupling, but for the values that name the coupling", "program": "dft", "known_error": "In our tests on 44 magnetic insulators of 3d metals, HSE06 missed the measured gap, mostly an edge of absorption, by 0.7 eV on average, and was usually too wide."}, "notes": ["Whether the gap is direct is judged in the zone of the magnetic cell, which is twice as large as the crystal's primitive cell and folds its bands.", "Excitations within a partly filled d shell can absorb light far below this gap.", "That is with the moments along c, and is only an estimate, since a magnet's band edges may be other states in the two methods.", "The remaining notes are on the crystal's structure and ground state.", "A non-collinear magnetic order, of which none was calculated, may be lower.", "r²SCAN can choose the wrong magnetic order, or give one to a crystal that really has none."], "structure": {"cell": {"a": 5.202, "c": 5.35}, "sites": [["Sr", "1a", 0, 0, 0], ["Fe", "1d", "1/3", "2/3", 0.5], ["I", "1f", "2/3", "1/3", 0.5], ["O", "6l", 0.3876, 0.0199, 0.7007]], "relaxed_in": "r²SCAN", "starting_structure": "a calculated one, made by putting other elements into a structure from the Materials Project or the Crystallography Open Database and relaxing it with the learned potential PET-OMat"}, "values": {"band_gap_eV": 3.41, "gap_type": "indirect", "least_direct_gap_eV": 3.46, "band_gap_with_spin_orbit_eV": 3.41}, "ground_state": {"method": "r²SCAN", "program": "dft", "energy_above_hull_meV_per_atom": 0, "band_gap_eV": 1.57, "band_gap_with_spin_orbit_eV": 1.57, "magnetic_order": "antiferromagnetic"}, "notes_on_the_results": {"notes": ["Spin–orbit coupling doesn't change the gap in r²SCAN on this structure, and so is taken not to change HSE06's."]}, "run_times": {"this_property": ["HSE06 single point with band energies (18 atoms, 32 k-points, bands at 1 k-point, spin-polarised): 39 s on 16 vCPUs (AMD EPYC)."]}}